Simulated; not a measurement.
{"formula": "Cu6TiTaS8", "space_group": "P-4m2", "property": "electric field gradients and quadrupole couplings", "method": {"name": "r²SCAN", "program": "dft", "known_error": "In our tests on 74 crystals, 83 quadrupole couplings of various elements lay typically 10% from the measured ones, and within 25% four times in five, though small ones can be far off."}, "notes": ["The gradients are for atoms at rest. Vzz is the tensor's principal value of largest size. A coupling is the size of eQVzz/h, for the isotope's tabulated quadrupole moment Q (Stone, IAEA, INDC(NDS)-0833, 2021). A site's number counts its element's sites in the structure's order.", "Spin–orbit coupling is left out, which can move the gradients at and beside Ta. In our tests it moved some heavy elements' by next to nothing, and Bi's in Bi₂Se₃ by over half."], "caution": "Some of these results are doubtful; see the notes after them.", "structure": {"cell": {"a": 7.747, "c": 5.483}, "sites": [["Cu", "1a", 0, 0, 0], ["Cu", "1b", 0.5, 0.5, 0], ["Cu", "4i", 0.2516, 0.2516, 0.5], ["Ti", "1c", 0.5, 0.5, 0.5], ["Ta", "1d", 0, 0, 0.5], ["S", "4j", 0.2426, 0, 0.2582], ["S", "4k", 0.2617, 0.5, 0.2607]], "relaxed_in": "r²SCAN", "starting_structure": "a guess, made by putting other elements into another crystal's structure, and relaxing or resizing it with learned potentials"}, "values": {"sites": {"Cu1": {"Vzz_1e21_V_per_m2": -1.25, "asymmetry": 0.0, "Vzz_axis": "along c", "isotope": "63Cu", "quadrupole_coupling_size_MHz": 6.63, "highest_NQR_line_MHz": 3.31}, "Cu2": {"Vzz_1e21_V_per_m2": -0.57, "asymmetry": 0.0, "Vzz_axis": "along c", "isotope": "63Cu", "quadrupole_coupling_size_MHz": 3.02, "highest_NQR_line_MHz": 1.51}, "Cu3": {"Vzz_1e21_V_per_m2": 1.57, "asymmetry": 0.36, "Vzz_axis": "at 89° to its shortest bond (to S)", "isotope": "63Cu", "quadrupole_coupling_size_MHz": 8.37, "highest_NQR_line_MHz": 4.28}, "Ti": {"Vzz_1e21_V_per_m2": -0.04, "asymmetry": 0.0, "isotope": "49Ti", "quadrupole_coupling_size_MHz": 0.25, "highest_NQR_line_MHz": 0.054}, "Ta": {"Vzz_1e21_V_per_m2": 0.24, "asymmetry": 0.0, "isotope": "181Ta", "quadrupole_coupling_size_MHz": 18.3, "highest_NQR_line_MHz": 3.92}, "S1": {"Vzz_1e21_V_per_m2": -5.24, "asymmetry": 0.08, "isotope": "33S", "quadrupole_coupling_size_MHz": 8.79, "highest_NQR_line_MHz": 4.4}, "S2": {"Vzz_1e21_V_per_m2": -7.14, "asymmetry": 0.04, "isotope": "33S", "quadrupole_coupling_size_MHz": 12.0, "highest_NQR_line_MHz": 5.99}}}, "ground_state": {"method": "r²SCAN", "program": "dft", "energy_above_hull_meV_per_atom": 12, "magnetic_order": "none"}, "notes_on_the_results": {"notes": ["By Löwdin's projections, Cu1's d orbitals hold 9.72 electrons, and dxy + dx²−y² − (dxz + dyz)/2 − dz² is +0.05, with z along the axis of Vzz; Cu2's d orbitals hold 9.69 electrons, and dxy + dx²−y² − (dxz + dyz)/2 − dz² is +0.06, with z along the axis of Vzz; Cu3's d orbitals hold 9.71 electrons, and dxy + dx²−y² − (dxz + dyz)/2 − dz² is −0.02, with z along the axis of Vzz. These counts move charge from anions to cations, so they compare only between sites with like neighbours, and to about 0.03 electron. A positive imbalance makes Vzz more positive, but uneven p orbitals, which aren't counted, often outweigh it.", "At Ti, Ta, S1 and S2, a coarser mesh of k-points may change the gradient by up to a quarter, or by 0.04 × 10²¹ V/m² where it is small.", "The remaining notes are on the crystal's structure and ground state.", "The ground state's Fermi level lies about 0.2 eV below a gap of about 2.1 eV, with 1 hole between them for every 16 atoms."]}, "run_times": {"this_property": ["r²SCAN single point with electric field gradients (16 atoms, 588 k-points): 38 s on 16 vCPUs (AMD EPYC).", "r²SCAN single point with electric field gradients (16 atoms, 300 k-points): 72 s on 4 vCPUs (AMD EPYC).", "r²SCAN single point (16 atoms, 648 k-points): 53 s on 16 vCPUs (AMD EPYC).", "Together these used 29 vCPU-minutes."]}}